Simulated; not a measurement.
{"fragment": "BH3", "formula": "BH3", "covered_by": "Br*, 7 in the cell, or 6.2 a nm²", "face": "Mo(110)", "about": "Part of a network of reactions for the thermal atomic layer deposition of Mo on itself. The slab was cut from the crystal at rev-vdW-DF2's lattice (a = 3.149 Å), and is 6.7 Å thick, with its lowest 50% of atoms held. In rev-vdW-DF2's tests of this slab with Cl, CO and an adatom, a finer k-mesh than the energies' moved an energy of adsorption by up to 0.03 eV (1.5%), a wider cell (where the site was the same) by 0.02 eV (0.8%), and more held layers by 0.02 eV (0.9%), where the percentages are of those energies' mean size. ", "method": "Plane-wave PAW DFT in our DFT code. rev-vdW-DF2 made the structures and vibrations, from starts that learned potentials proposed, and r²SCAN+rVV10, optB88-vdW and RPBE are single points on those structures. optB88-vdW is close kin to rev-vdW-DF2, so their agreement shows little. RPBE has no dispersion, so it binds large fragments too weakly, to the slab and to each other. A star marks what is adsorbed. Energies are electronic, with no zero-point energy unless they say so. PET-MAD ran with D3 dispersion. The slab is Mo64, with its lowest 32 atoms held, in a cell of 1.12 nm² by 22.5 Å, with a dipole correction. Its k-mesh is 2×2 shifted for structures and 3×3 for energies, which are extrapolated from a Gaussian smearing of 0.2 eV. Each energy had a search for lower electronic states. rev-vdW-DF2's also tested for a magnet, and the other methods have spin only where it found one. In a bond or a structure the slab's atoms are marked (s) and the layer's (l), and z is from the slab's highest atom under the layer alone. Atoms count as bonded within 1.22 times the sum of their covalent radii plus 0.1 Å, and hollows of different stacking aren't told apart. Wavenumbers are with the slab held still, so by the reduced mass the stretch of a bond to one of its atoms is too low, by up to about half where that atom is much the lighter. The layer is held still too, so the stretch of a heavy atom's bond to one of its light atoms can be several times too low. The layer's copies are spectators, and whatever the equation names is added to them. Every structure has that same count, which stay whole on the slab but are arranged anew, and its energy is taken against the layer alone, as its own search arranged it, which needn't be the lowest way. What is added can squeeze the spectators into the rest of a small cell, which can cost more than on a wide face at this coverage. Only a metal atom that is added, bare or in a complex, may bond to spectators, and not if one of its ligands is their like. Any other bond to one counts as another species, and so as another step. Whether such a layer would form, or last at a process's temperature, isn't tested here.", "the_layer_alone_in_rev-vdW-DF2": {"copies_by_their_bonds": {"Br to 3 Mo": 6, "Br to 4 Mo": 1}}, "known_errors": ["Against 9 binding energies of H, O and small molecules on Ru, Rh and Ir, derived from measurements, the mean absolute error was 0.33 eV (29% of the mean size) in rev-vdW-DF2, 0.49 (43%) in r²SCAN+rVV10, 0.33 (29%) in optB88-vdW and 0.29 (25%) in RPBE. In rev-vdW-DF2, all of them were too strong. RPBE's error is mostly that of NH₃ and two alkanes, which it binds too weakly or not at all. In rev-vdW-DF2, 7 differences between them of over 0.2 eV (0.61 on average) were 25% off, and 100% had the right sign. So rev-vdW-DF2 missed our pass mark (0.2 eV and 25%, with differences under 50% off and 85% right in sign). Trends between faces are barely tested. No measured case had a halogen, a precursor or a large ligand, or was on Mo or a compound.", "That check is of clean faces. Among spectators only two values were checked, water's binding among O on Ru and CO's barrier to burning among O on Rh (with 0.44 of a layer, against the measured 0.5), and the mean absolute error was 0.18 eV (20% of the mean size) in rev-vdW-DF2, 0.33 (37%) in r²SCAN+rVV10, 0.18 (21%) in optB88-vdW and 0.27 (30%) in RPBE. These are too few for a pass.", "A lower arrangement may exist. A fragment that is no step's reactant has seldom had such a start.", "Of 161 random states and tops on covered faces, a search twice as long from another seed found one lower by over 0.1 eV for 29 (18%), by 1.12 eV at most, and only a higher one for 25. It found one for 1 of the 2 that had none.", "In 14 random cases with no spin in the narrower cells, VASP's r²SCAN+rVV10 gave the saddles' heights over their two ends within 0.008 eV of this program's on average (1.0% of their mean size), and 0.04 eV at worst."], "search": "The learned potential PET-MAD relaxed 72 starts, and then 32 changes to the lowest. Another learned potential relaxed the lowest again. DFT relaxed 2 of the proposed structures.", "reaction": "BH3(g) → BH3*", "its_energy_eV": {"covered": {"rev-vdW-DF2": -2.31, "r²SCAN+rVV10": -2.47, "optB88-vdW": -2.17, "RPBE": -1.66, "range": "0.81 eV, 38% of their mean size (0.30 eV without RPBE)", "signs": "agree"}, "clean": {"rev-vdW-DF2": -2.97, "r²SCAN+rVV10": -3.18, "optB88-vdW": -2.81, "RPBE": -2.44}}, "rise_from_the_clean_face_eV": {"rev-vdW-DF2": 0.66, "r²SCAN+rVV10": 0.71, "optB88-vdW": 0.64, "RPBE": 0.78, "range": "0.14 eV, 20% of their mean size (0.07 eV without RPBE)", "signs": "agree"}, "in_rev-vdW-DF2": {"bonded": "B to 3 Mo; H to 1 Mo (×2)", "bonded_on_the_clean_face": "B to 3 Mo; H to 1 Mo (×3)", "bonds_to_the_slab_Å": {"B1–Mo(s)": [2.28, 2.38, 2.47], "H3–Mo(s)": [1.89], "H4–Mo(s)": [1.9]}, "own_bonds_Å": {"B1–H2": 1.21, "B1–H3": 1.3, "B1–H4": 1.28}, "bader_charge_e": -0.66, "bader_charges_e": {"B1": 0.88, "H2": -0.53, "H3": -0.49, "H4": -0.51}, "work_function_eV": {"the_layer_alone": 4.38, "with_it": 4.47}, "wavenumbers_cm-1": "253 280 395 440 560 757 862 1309 1370 1807 1975 2497", "to_the_nearest_spectators_Å": ["H4–Br(l) 2.65", "H2–Br(l) 2.97", "H3–Br(l) 3.27"], "structure_Å": "B1 0.00 0.00 1.60; H2 0.01 -0.71 2.57; H3 -1.10 0.70 1.69; H4 0.92 0.87 1.79; Mo(s) -0.23 -1.81 -0.07; Mo(s) -1.17 0.78 -0.20; Mo(s) 1.60 0.78 0.02; Br(l) 3.48 1.54 2.05; Br(l) -0.36 -3.60 2.02; Br(l) -3.71 2.63 2.00"}, "run_times": ["a search for a fragment's layers with the learned potential PET-MAD (78 atoms): 1,186 s on 16 vCPUs (AMD EPYC).", "anneals by molecular dynamics, and relaxations with a learned potential, and not DFT (71 atoms): 87 s on one shared H100.", "relaxations with a learned potential, and not DFT, 2 runs (71 to 75 atoms): 1 s each on one shared H100.", "rev-vdW-DF2 relaxation of a slab in our DFT code, 7 runs (71 to 75 atoms): 37 to 188 s each on 16 vCPUs (AMD EPYC, Intel Xeon).", "rev-vdW-DF2 single point on a slab in our DFT code, with a search for lower electronic states, 3 runs (71 to 75 atoms): 21 to 319 s each on 16 vCPUs (AMD EPYC).", "a search for a fragment's poses with the learned potential PET-MAD (68 atoms): 85 s on 16 vCPUs (AMD EPYC).", "a search for a fragment's poses among spectators with the learned potential PET-MAD (75 atoms): 144 s on 16 vCPUs (Intel Xeon).", "r²SCAN+rVV10 single point on a slab in our DFT code, with a search for lower electronic states, 2 runs (71 to 75 atoms): 138 to 161 s each on 16 vCPUs (AMD EPYC).", "optB88-vdW single point on a slab in our DFT code, with a search for lower electronic states, 2 runs (71 to 75 atoms): 43 to 73 s each on 16 vCPUs (AMD EPYC, Intel Xeon).", "RPBE single point on a slab in our DFT code, with a search for lower electronic states, 2 runs (71 to 75 atoms): 32 to 240 s each on 16 vCPUs (AMD EPYC, Intel Xeon).", "rev-vdW-DF2 force constants of an adsorbate by finite differences in our DFT code (75 atoms): 290 s on 16 vCPUs (AMD EPYC)."]}